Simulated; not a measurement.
{"formula": "Mn5Sn(PO4)6", "space_group": "P1", "property": "refractive index and optical absorption", "method": {"name": "r²SCAN+U by independent particles, moved to HSE06's gap, without excitons, local fields, phonons or spin–orbit coupling", "program": "dft", "known_error": "We have no test on magnets, and in our tests on 54 other crystals with direct gaps over 1.2 eV, it missed the refractive index measured below the gap by 3% on average."}, "notes": ["The onsets share the error of HSE06's gap. In our tests on 44 magnetic insulators of 3d metals, HSE06 missed the measured gap, mostly an edge of absorption, by 0.7 eV on average, and was usually too wide.", "Coordinates of k are in the reciprocal axes of the conventional cell.", "The remaining notes are on the crystal's structure and ground state.", "In our tests on oxides of divalent Mn or Ni, the gap in r²SCAN with a U was mostly too narrow, by up to 1.8 eV.", "r²SCAN+U can choose the wrong magnetic order, or give one to a crystal that really has none.", "With a U, an order of the d orbitals can distort a crystal far more than it really does."], "caution": "Some of these results are doubtful; see the notes after them.", "values": {"refractive_index_at_long_wavelengths": 1.84, "electronic_permittivity": 3.4, "refractive_index_at_589_nm": 1.97, "refractive_index_at_589_nm_by_polarisation": {"at 48° from c": 1.93, "at 26° from b": 1.97, "at 57° from a": 2.02}, "birefringence_at_long_wavelengths": 0.059, "birefringence_at_589_nm": 0.088, "abbe_number": null, "onset_of_direct_absorption_at_1_per_μm_eV": 2.42, "onset_above_band_gap_eV": 0.47, "onset_of_direct_absorption_at_10_per_μm_eV": 2.7, "direct_absorption_at_589_nm_per_μm": 0, "efficiency_of_an_ideal_solar_cell_0.5_μm_thick_by_direct_absorption_percent": 11.3}, "structure": {"cell": {"a": 8.506, "b": 8.508, "c": 8.564, "alpha": 61.09, "beta": 60.25, "gamma": 60.05}, "sites": [["Mn", "1a", 0, 0, 0], ["Mn", "1a", 0.1367, 0.5736, 0.1392], ["Mn", "1a", 0.2854, 0.1375, 0.2853], ["Mn", "1a", 0.4891, 0.5041, 0.4982], ["Mn", "1a", 0.6387, 0.0837, 0.6319], ["Sn", "1a", 0.7823, 0.6393, 0.7855], ["P", "1a", 0.1011, 0.8254, 0.6783], ["P", "1a", 0.1887, 0.3184, 0.5901], ["P", "1a", 0.3871, 0.8255, 0.0981], ["P", "1a", 0.5993, 0.3037, 0.9029], ["P", "1a", 0.6739, 0.8138, 0.3949], ["P", "1a", 0.8942, 0.3163, 0.1878], ["O", "1a", 0.0262, 0.5073, 0.6133], ["O", "1a", 0.0637, 0.3254, 0.2052], ["O", "1a", 0.0855, 0.8138, 0.8706], ["O", "1a", 0.1413, 0.0029, 0.5155], ["O", "1a", 0.1556, 0.1445, 0.7494], ["O", "1a", 0.2062, 0.3259, 0.3965], ["O", "1a", 0.2188, 0.815, 0.0813], ["O", "1a", 0.2477, 0.6377, 0.6462], ["O", "1a", 0.3278, 0.0082, 0.1378], ["O", "1a", 0.383, 0.3171, 0.5645], ["O", "1a", 0.4015, 0.3203, 0.0693], ["O", "1a", 0.4553, 0.6434, 0.2418], ["O", "1a", 0.5178, 0.0002, 0.3301], ["O", "1a", 0.5476, 0.8465, 0.899], ["O", "1a", 0.5818, 0.2871, 0.7439], ["O", "1a", 0.6195, 0.6384, 0.4772], ["O", "1a", 0.6221, 0.4933, 0.8497], ["O", "1a", 0.6909, 0.8399, 0.5541], ["O", "1a", 0.729, 0.3158, 0.3784], ["O", "1a", 0.7619, 0.1311, 0.9626], ["O", "1a", 0.849, 0.4984, 0.0243], ["O", "1a", 0.8685, 0.7839, 0.2372], ["O", "1a", 0.9001, 0.8455, 0.6961], ["O", "1a", 0.9447, 0.1353, 0.1551]], "relaxed_in": "r²SCAN+U (U = 1.7 eV on Mn)", "starting_structure": "a calculated one from the Materials Project"}, "ground_state": {"method": "r²SCAN+U", "program": "dft", "energy_above_hull_meV_per_atom": 42, "magnetic_order": "ferrimagnetic"}, "notes_on_the_results": {"notes": ["Every transition is moved up by 1.17 eV, which makes the least direct gap 2.31 eV, as in HSE06. The band gap in HSE06 is 1.95 eV, and without a phonon or the flip of a spin nothing is absorbed between the two.", "The transition across r²SCAN+U's least direct gap, at the zone-boundary point k = (0, 0.5, 0.5), is forbidden or nearly so: its Kane energy 2|p|²/m is under 0.01 eV. No transition at that point up to 3.0 eV higher has a mean Kane energy of 1 eV.", "Some polarisation reaches 1 per μm at 2.36 eV, and at 2.52 eV all of them do, a spread of 0.15 eV. The first polarisation lies at 48° from c and the last at 17° from b, 74° apart.", "Up to 9 eV, the mean ε₂, smoothed by 0.1 eV, has peaks of 2.2 at 2.9 eV, 1.5 at 4.8 eV and 1.6 at 6.6 eV.", "The mean index rises by 0.2418 from 656 to 486 nm, for an Abbe number of 4.0, which doesn't count, since the crystal absorbs at or near those wavelengths.", "Sunlight (AM1.5G) offers 15.8 mA/cm² above the band gap of 1.95 eV, of which a film 500 nm thick on a mirror, with no reflection at its front, absorbs 7.6 by direct transitions. With only the radiative loss of a perfect absorber with that gap, a film's efficiency would be 11.3%. That is as uncertain as the absorption near the edge.", "The shift exceeds the gap that it corrects, so the strength of the absorption near the edge is uncertain. Where that absorption is strong, the index is uncertain too, even at long wavelengths. In a magnet one shift for all transitions is crude, and those within an ion's own shell, which colour many such crystals, are missing.", "The remaining notes are on the crystal's structure and ground state.", "The crystal's relaxation began in space group R3 with 36 atoms in the primitive cell, and didn't keep that symmetry."]}, "run_times": {"this_property": ["HSE06 single point with band energies (36 atoms, 3×3×3 k-mesh, bands at 7 k-points, spin-polarised): 1.7 min on 32 vCPUs (AMD EPYC).", "r²SCAN+U single point with independent-particle optics (36 atoms, 120 k-points, 60-point k-mesh for the optics, 258 bands, k·p interpolation between the k-points, spin-polarised): 5.6 min on 16 vCPUs (AMD EPYC).", "r²SCAN+U single point with independent-particle optics (36 atoms, 120 k-points, 1 k-point for the optics, 70 empty bands, spin-polarised): 4.5 min on 16 vCPUs (AMD EPYC).", "Together these used 3.6 vCPU-hours."]}}